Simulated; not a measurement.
{"formula": "AgAu2Cd4", "space_group": "R-3m", "property": "orbital make-up of the electronic states", "method": {"name": "r²SCAN, with Löwdin's projections of the states", "program": "our DFT code", "known_error": "In our tests on 61 crystals, our DFT code and VASP agreed within 0.05 eV on a centre and 1 point on a share nine times in ten, but another choice of orbitals often changes a share by 10 to 60% of itself, and typically moves a centre by 0.1 eV, or by 0.3 for an early metal's d and 0.7 for a metal's p."}, "notes": ["Our DFT code projects the states on free atoms' orbitals, made orthogonal by Löwdin's method, and our own script averages over energy, so counts and shares are approximate.", "A shell's centre is the mean energy of the middle 80% of its filled states, over all its element's atoms, and its marks are the means around their 10% and 90% points. Its count includes its share of the bonds, so a formally empty shell has one too.", "In our tests against measurement (in arXiv:1505.05245 and arXiv:2007.11150), r²SCAN put the d states of Zn and Cd 1.6 to 3.2 eV too high.", "Energies are from the Fermi level, and states are counted down to −12 eV, or −17 for Cd 4d. A shell may have gaps between its marks, so its centre is a mean and needn't be a level. Weight in a distant band can pull a mark far out, and the centre too.", "Densities of states are of both spins, and are converged to about 5%, except beside narrow peaks and in dips. Those at the Fermi level are averaged over about 0.1 eV, so beside a steep edge they take in its tail.", "These states are calculated without spin–orbit coupling, which would split Au 5d."], "caution": "Some of these results are doubtful; see the notes after them.", "structure": {"cell": {"a": 4.688, "c": 22.528}, "sites": [["Ag", "3a", 0, 0, 0], ["Au", "6c", 0, 0, 0.2518], ["Cd", "6c", 0, 0, 0.1286], ["Cd", "6c", 0, 0, 0.3817]], "relaxed_in": "r²SCAN", "starting_structure": "a calculated one from the Alexandria database"}, "values": {"filled_shells": {"Ag 4d": {"electrons_per_atom": 9.9, "centre_eV": -5.16, "lower_mark_eV": -6.0, "upper_mark_eV": -4.2}, "Au 5d": {"electrons_per_atom": 9.8, "centre_eV": -4.79, "lower_mark_eV": -6.1, "upper_mark_eV": -4.1}, "Cd 4d": {"electrons_per_atom": 10.0, "centre_eV": -9.27, "lower_mark_eV": -9.6, "upper_mark_eV": -8.6}}, "states_at_the_fermi_level_per_eV_per_atom": 0.29, "mean_states_per_eV_per_atom_in_ranges_from_the_fermi_level": {"−1.5 to 0 eV": 0.29, "−0.3 to 0 eV": 0.29, "0 to 0.3 eV": 0.29, "0 to 1.5 eV": 0.26}, "shares_at_the_fermi_level_percent": {"Au 5d": 5, "Ag 4d": 2, "Cd 4d": 1, "the rest": 93}, "states_at_the_fermi_level_per_eV_per_atom_of_its_element": {"Ag 4d": 0.033, "Au 5d": 0.048, "Cd 4d": 0.005}}, "ground_state": {"method": "r²SCAN", "program": "our DFT code", "energy_above_hull_meV_per_atom": 0, "magnetic_order": "none"}, "notes_on_the_results": {"notes": ["Within 1.5 eV of the Fermi level the density of states, per eV and atom and averaged over about 0.1 eV, is highest (0.31) at −0.60 eV. Within 1.5 eV of the Fermi level it is lowest (0.23) at the upper end of that range.", "The rest of the states lies in shells that aren't named, such as most elements' outer s, or in no orbital, as between the atoms. At the Fermi level it is so large that the named shells are a poor description. Most metals' empty p shells aren't projected on, so their neighbours' counts and shares take in part of that weight."]}, "run_times": {"this_property": ["Our DFT code, r²SCAN single point with density of states (7 atoms, 9×9×9 k-mesh, 17×17×17 k-mesh for the density of states): 40 s on 16 vCPUs (Intel Xeon)."]}}